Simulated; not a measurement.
{"title": "First ligand exchange, on β-Si₃N₄(0001) with 6.0 NH₂ and 6.0 NH per nm²: In(NMe₂)₃ monomer binds at N–H and loses NMe₂ as HNMe₂", "sort": "first ligand exchange", "process": "Steps of this sort occur in a precursor's half-cycle of atomic layer deposition. These molecules and this surface are one of many combinations that were calculated for comparison, and need not be a working process.", "equation": "N–H* + In(NMe₂)₃ → N–In(NMe₂)₂* + HNMe₂", "notation": "A star marks what is bound to the surface. NMe₂ is dimethylamido. In(NMe₂)₃ arrives as a monomer. Such compounds can form dimers or chains, and the energies leave out what it takes to part those.", "surface": "β-Si₃N₄(0001) with 6.0 NH₂ and 6.0 NH per nm²", "molecules": ["In(NMe₂)₃, tris(dimethylamido)indium", "HNMe₂, dimethylamine"], "series": [{"series": "on several surfaces: In(NMe₂)₃ monomer binds at X–H and loses NMe₂ as HNMe₂", "what_changes": "the surface", "here": "β-Si₃N₄(0001) with 6.0 NH₂ and 6.0 NH per nm²"}, {"series": "on β-Si₃N₄(0001) with 6.0 NH₂ and 6.0 NH per nm²: M(NMe₂)₃ binds at N–H and loses NMe₂ as HNMe₂", "what_changes": "the central atom M", "here": "In (monomer)"}, {"series": "on β-Si₃N₄(0001) with 6.0 NH₂ and 6.0 NH per nm²: InL₃ binds at N–H and loses L as HL", "what_changes": "the ligand L", "here": "NMe₂ (monomer)"}], "method": {"slab": "The slab was cut from the bulk crystal, with five atomic planes. Its lowest layers are held at the bulk's places, and their cut bonds are capped with H. Its top was annealed with the learned potential PET-MAD-S 1.6, and r²SCAN+rVV10 then chose among several forms. The cell has r²SCAN+rVV10's own lattice constants. The crystal's own narrow channels run straight through the slab, to its held back. For this record DFT relaxed all but the 60 held atoms of the slab's 159 (Si₄₅N₆₉H₄₅), in a periodic cell of 13.16 by 13.16 Å at 120° (1.50 nm²) that is 27.5 Å high. Any DFT that went into making the slab beforehand, as for its lattice constants, was done in our DFT code, another plane-wave PAW code.", "dft": "Plane-wave PAW DFT in VASP 6.6.1, with a cutoff of 500 eV, the Γ point alone, Gaussian smearing of 0.01 eV and a dipole correction. Each gas is one molecule in a box, at the same cutoff. The PAW datasets are VASP's C_GW_new, H_GW, In_d, N_GW_new and Si, whose projectors are applied in real space on slabs. Structures were converged on r²SCAN+rVV10's own forces, to 0.03 eV/Å unless a doubt says otherwise, by our optimiser, in which a learned potential only chooses the next point. Each energy is then a single point from a fresh start, with its total moment held at a whole number. Where a closed shell on a slab had orbitals that polarise easily, or a narrow gap, a start with opposed moments was tried too, and a triplet if that won, if the gap was narrow or, in r²SCAN+rVV10, if one atom had filled and empty levels close together. A molecule with a small gap was tried at other total moments. Other methods began from r²SCAN+rVV10's moments, and on a slab kept an open shell's total. The lowest state is given, and that search can miss a lower one. The values in HSE06-D3(BJ), rev-vdW-DF2 and RPBE are such single points on r²SCAN+rVV10's structures, and not those methods' own minima or saddles. RPBE has no dispersion term, so can put a state that dispersion binds, as it does a large adsorbed molecule, far too high. Short launches in RPBE start each run, seed its spins, and print the charges of r²SCAN+rVV10's orbitals, which they then hold still. Their energies and forces, of which VASP can warn, aren't used.", "search": "Paths were searched with the potential PET-MAD (PET-MAD-S 1.6, learned from r²SCAN without spin), with D3(BJ) added. From 18 choices of reacting atoms it relaxed 224 poses with the bonds half made, tried to climb from 32 of them to saddles, and drove the bonds from 20 other starts, and found 44 paths, repeats included. The choices were of these sorts: at an NH₂ bonded to one Si, with that group's own hydrogen; at an NH bonded to two Si, with that group's own hydrogen; at an NH₂ bonded to one Si, with the proton of a neighbour, an NH bonded to two Si; at an NH bonded to two Si, with the proton of a neighbour, an NH₂ bonded to one Si; at an NH bonded to two Si, with that group's own hydrogen, from a start that also touches an NH₂ bonded to one Si; at an NH₂ bonded to one Si, with that group's own hydrogen, from a start that also touches an NH bonded to two Si; at an NH₂ bonded to one Si, with that group's own hydrogen, from a start that also touches an NH₂ bonded to one Si. A second learned potential made 192 further searches for saddles and relaxed 200 poses of the adsorbed gas. The path that is given began as the second potential's proposal. 9 of the lowest paths were then tried in DFT. The record gives one that runs downhill from the gas if there is one, and otherwise the lowest, preferring those without side reactions. Each saddle has a negative curvature in DFT, and was followed down on both sides. A lower path, or another reaction altogether, may exist. Any barrier between the gas and the path's start wasn't searched for in DFT.", "clusters": "A value “on a cluster” is the slab's in HSE06-D3(BJ), plus the named method's less HSE06-D3(BJ)'s on C6H30InN7Si3, which is cut from each structure around the reacting atoms, with H on its 6 cut bonds. A gas is its own cluster. Those runs are PySCF's, all-electron and scalar-relativistic (X2C), with density fitting and no counterpoise correction. The functionals are in x2c-TZVPPall with added diffuse functions, and the VV10 and rVV10 terms are evaluated on densities that were converged without them. Whatever the cluster leaves out, such as most of a molecule's binding by dispersion, stays the hybrid's. As a test of the cut, the change from r²SCAN+rVV10 to HSE06-D3(BJ) in the barrier differs by 0.00 eV between cluster and slab, or 1% of that value. In six other cases, ωB97M-V's values on a cluster lay a mean 0.07 eV (6%) from its values on the whole slab in our DFT code, mostly binding more, and 0.19 eV (25%) for one adsorption.", "zero_point_terms": "They are harmonic, from the vibrations of 20 atoms at and around the reacting bonds, with all the others held. Each is for r²SCAN+rVV10's own states, and needn't suit a method whose value is between others. None is given for a value whose free molecule isn't wholly among those atoms. DFT's are from central differences of 0.03 Å, which soften the turning of an X–H, so that a free H₂'s or HF's reads up to about 200i cm⁻¹. "}, "known_errors": ["This sort of step missed our check against measurements. Against 4 measured apparent activation energies, of silanes with silica's OH and of water with Al–CH₃, with zero-point terms added, r²SCAN+rVV10 was off by 0.27 eV on average (31% of their mean size), and too low in 2. On the same structures the error was 0.26 eV (30%) in HSE06-D3(BJ), 0.28 eV (33%) in rev-vdW-DF2, 0.48 eV (56%) in RPBE. Of 5 differences over 0.3 eV between those cases, r²SCAN+rVV10 had the right sign in 3, and was off by 0.45 eV (55%) on average. One reference was measured in supercritical CO₂, and one is our slope through two measured rates. No barrier of a metal precursor, or on a nitride, was checked. As a rough test of energies, one molecule's ligand exchanges in r²SCAN+rVV10 released this share of a whole cycle's measured heat, which includes the film's condensation: 72% for Al₂O₃. These checks, and any counts of repeated searches, are from calculations in our DFT code, another code. On our DFT code's structures for 81 cases, VASP's barriers and energies differed from that code's by a mean 0.016 eV in r²SCAN+rVV10 (1.4% of their mean size), by 0.009 eV or less in HSE06-D3(BJ) and RPBE (under 1%), and by 0.031 eV in rev-vdW-DF2 (3%). In the 38 quickest of 64 cases that were repeated whole, r²SCAN+rVV10's values differed by a median 0.013 eV (1%). But three of those searches ended with another path or site, and had values up to fourfold, or 1.5 eV, apart.", "In 97 random steps of this kind, searched with one potential, a second search with twice the tries found a path more than 0.1 eV lower, or one with no barrier, in 16, where barriers averaged 0.9 eV. Three slower ones hadn't ended, and neither search can find a mechanism that wasn't among its routes.", "In our DFT code, a finer k-mesh moved barriers and reaction energies by under 0.01 eV on average (under 1%), and by 0.17 eV at most.", "Energies are electronic ones, extrapolated to no smearing, with no zero-point, thermal or entropy terms and no spin–orbit coupling. They hold for this slab and coverage, and the slab's size wasn't varied for this case."], "reacting_bonds": {"site_and_mechanism": "at an NH₂ bonded to one Si, with that group's own hydrogen, from a start that also touches an NH₂ bonded to one Si (as the search began, since a pair that it drew together doesn't meet on the path)", "bonds_to_form": ["H147–N171", "In160–N143"], "bonds_to_break": ["N143–H147"], "pairs_that_the_search_drew_together": ["In160–N134"], "bonds_free_to_break_or_stay": ["In160–N171"]}, "outcome": "One saddle was found on the path. The path's largest rise is from the path's end to the products apart.", "values": [{"quantity": "barrier", "definition": "The energy of the saddle less that of the path's start.", "eV": {"r²SCAN+rVV10": 0.5, "HSE06-D3(BJ)": 0.51, "rev-vdW-DF2": 0.45, "RPBE": 0.5, "ωB97M-V on a cluster": 0.64}, "agreement": "The slab's 3 methods with dispersion span 0.06 eV, or 12% of r²SCAN+rVV10's value.", "zero_point_term_to_add_eV": {"r²SCAN+rVV10": -0.1}}, {"quantity": "saddle's energy from the gas", "definition": "The energy of the saddle less that of the reactants apart. It's negative where the saddle lies below the gas's level.", "eV": {"r²SCAN+rVV10": -0.97, "HSE06-D3(BJ)": -1.02, "rev-vdW-DF2": -0.78, "RPBE": 0.68, "ωB97M-V on a cluster": -0.89}, "agreement": "The slab's 3 methods with dispersion agree on the sign, and span 0.24 eV, or 25% of r²SCAN+rVV10's value. RPBE, without dispersion, has the opposite sign to r²SCAN+rVV10."}, {"quantity": "reverse barrier", "definition": "The energy of the saddle less that of the path's end.", "eV": {"r²SCAN+rVV10": 0.83, "HSE06-D3(BJ)": 0.84, "rev-vdW-DF2": 0.76, "RPBE": 0.85, "ωB97M-V on a cluster": 1.04}, "agreement": "The slab's 3 methods with dispersion span 0.08 eV, or 10% of r²SCAN+rVV10's value.", "zero_point_term_to_add_eV": {"r²SCAN+rVV10": -0.15}}, {"quantity": "largest rise", "definition": "Each method's own largest rise from one state to a later one, between the reactants and the products, among the states that it calculated. In r²SCAN+rVV10 it's from the path's end to the products apart.", "eV": {"r²SCAN+rVV10": 0.57, "HSE06-D3(BJ)": 0.53, "rev-vdW-DF2": 0.5, "RPBE": 0.68, "ωB97M-V on a cluster": 0.64}, "agreement": "The slab's 3 methods with dispersion span 0.07 eV, or 12% of r²SCAN+rVV10's value.", "zero_point_term_to_add_eV": {"r²SCAN+rVV10": -0.09}}, {"quantity": "adsorption energy", "definition": "The energy of the path's start less that of the reactants apart. It's negative where the gas binds, before it reacts. Only places near the reacting sites were searched.", "eV": {"r²SCAN+rVV10": -1.47, "HSE06-D3(BJ)": -1.53, "rev-vdW-DF2": -1.23, "RPBE": 0.18, "ωB97M-V on a cluster": -1.54}, "agreement": "The slab's 3 methods with dispersion agree on the sign, and span 0.30 eV, or 20% of r²SCAN+rVV10's value. RPBE, without dispersion, has the opposite sign to r²SCAN+rVV10."}, {"quantity": "reaction energy", "definition": "The energy of the products apart less that of the reactants apart. It's negative where the step releases energy. The surface after was relaxed from this path's end, and may not be in its lowest form.", "eV": {"r²SCAN+rVV10": -1.23, "HSE06-D3(BJ)": -1.33, "rev-vdW-DF2": -1.05, "RPBE": -0.28, "ωB97M-V on a cluster": -1.35}, "agreement": "The slab's 3 methods with dispersion agree on the sign, and span 0.28 eV, or 23% of r²SCAN+rVV10's value. RPBE, without dispersion, has the same sign as r²SCAN+rVV10."}, {"quantity": "reaction energy to the lowest product found", "definition": "The same equation's energy, to the lowest product of a separate search over sites and conformers, which a learned potential proposed and DFT relaxed. No path to that product was calculated. This case's series take this value. Its route or site, before it relaxed: at an NH bonded to two Si, with the proton of a neighbour, an NH₂ bonded to one Si. In it N97 is bonded to Si70, Si86 and In160; H130 is bonded to N152; N152 is bonded to H158, H130, Si92 and In160; In160 is bonded to N97, N180, N171, N152 and N144. It's the lower of the two in r²SCAN+rVV10, but in RPBE the product of the plain reaction energy lies lower.", "eV": {"r²SCAN+rVV10": -1.54, "HSE06-D3(BJ)": -1.62, "rev-vdW-DF2": -1.23, "RPBE": 0.12}, "agreement": "The slab's 3 methods with dispersion agree on the sign, and span 0.39 eV, or 25% of r²SCAN+rVV10's value. RPBE, without dispersion, has the opposite sign to r²SCAN+rVV10."}, {"quantity": "reaction energy before anything leaves", "definition": "The energy of the path's end less that of the reactants apart.", "eV": {"r²SCAN+rVV10": -1.8, "HSE06-D3(BJ)": -1.86, "rev-vdW-DF2": -1.55, "RPBE": -0.17, "ωB97M-V on a cluster": -1.93}, "agreement": "The slab's 3 methods with dispersion agree on the sign, and span 0.31 eV, or 17% of r²SCAN+rVV10's value. RPBE, without dispersion, has the same sign as r²SCAN+rVV10."}, {"quantity": "desorption energy of what leaves", "definition": "The energy of the products apart less that of the path's end. It includes the surface's relaxation afterwards, and no barrier to it was searched for.", "eV": {"r²SCAN+rVV10": 0.57, "HSE06-D3(BJ)": 0.53, "rev-vdW-DF2": 0.5, "RPBE": -0.11, "ωB97M-V on a cluster": 0.58}, "agreement": "The slab's 3 methods with dispersion agree on the sign, and span 0.07 eV, or 12% of r²SCAN+rVV10's value. RPBE, without dispersion, has the opposite sign to r²SCAN+rVV10.", "zero_point_term_to_add_eV": {"r²SCAN+rVV10": -0.09}}], "rate_constants": {"about": "log₁₀ of rates in s⁻¹ over one saddle at one site, by harmonic transition-state theory. Each takes its method's energies, and r²SCAN+rVV10's quantum vibrations of the atoms that the zero-point terms cover, with those under 50 cm⁻¹ raised to that. The spread is that of the methods with dispersion. It isn't the whole error, since tunnelling, other paths, anharmonic motion and the other atoms' entropy are left out. None is given where a barrier is too low for the theory, or from a molecule that the method binds by under 3kT. They haven't been checked against measurements, and aren't rates of growth or etching.", "tables": [{"of": "From the path's start over the saddle. The molecule can desorb instead, so this doesn't rank gases by how readily they react.", "rates": [{"celsius": 100, "log10_per_second": {"r²SCAN+rVV10": 7.3, "HSE06-D3(BJ)": 7.1, "rev-vdW-DF2": 8.0, "RPBE": null, "ωB97M-V on a cluster": 5.3}, "spread_in_decades": 2.7}, {"celsius": 200, "log10_per_second": {"r²SCAN+rVV10": 8.5, "HSE06-D3(BJ)": 8.3, "rev-vdW-DF2": 9.0, "RPBE": null, "ωB97M-V on a cluster": 6.9}, "spread_in_decades": 2.1}, {"celsius": 300, "log10_per_second": {"r²SCAN+rVV10": 9.2, "HSE06-D3(BJ)": 9.1, "rev-vdW-DF2": 9.7, "RPBE": null, "ωB97M-V on a cluster": 8.0}, "spread_in_decades": 1.7}, {"celsius": 400, "log10_per_second": {"r²SCAN+rVV10": 9.8, "HSE06-D3(BJ)": 9.7, "rev-vdW-DF2": 10.2, "RPBE": null, "ωB97M-V on a cluster": 8.7}, "spread_in_decades": 1.5}]}, {"of": "Backwards from the path's end over the saddle. The molecule can desorb instead, so this doesn't rank gases by how readily they react.", "rates": [{"celsius": 100, "log10_per_second": {"r²SCAN+rVV10": 2.9, "HSE06-D3(BJ)": 2.8, "rev-vdW-DF2": 3.9, "RPBE": null, "ωB97M-V on a cluster": 0.2}, "spread_in_decades": 3.7}, {"celsius": 200, "log10_per_second": {"r²SCAN+rVV10": 4.9, "HSE06-D3(BJ)": 4.8, "rev-vdW-DF2": 5.6, "RPBE": null, "ωB97M-V on a cluster": 2.7}, "spread_in_decades": 2.9}, {"celsius": 300, "log10_per_second": {"r²SCAN+rVV10": 6.2, "HSE06-D3(BJ)": 6.1, "rev-vdW-DF2": 6.8, "RPBE": null, "ωB97M-V on a cluster": 4.4}, "spread_in_decades": 2.4}, {"celsius": 400, "log10_per_second": {"r²SCAN+rVV10": 7.1, "HSE06-D3(BJ)": 7.0, "rev-vdW-DF2": 7.6, "RPBE": null, "ωB97M-V on a cluster": 5.6}, "spread_in_decades": 2.0}]}]}, "notes": ["HSE06-D3(BJ)'s exact exchange is on VASP's coarser grid (PRECFOCK = Fast). "], "states": {"about": "All of these are r²SCAN+rVV10's, unless a key names another method. An atom's number is its place in the cell, and a bonded neighbour is any atom within about 1.3 times the sum of the covalent radii, which at a saddle can be a mere contact. Energies count from the surface before the step, with any arriving gas far away. An imaginary wavenumber is from DFT's curvature along a direction that the optimiser's model gave, so its size is roughly a lower limit. Stiff vibrations are the harmonic ones above 1300 cm⁻¹, of the atoms around the reacting bonds alone. A slab's gap and edges are those of the whole thin slab at its k-points, surface states and underside included, so they aren't the material's own. Where a molecule has no bound empty level, its LUMO is a state of its box. The dipole is the whole cell's, and is positive where its positive end is on top. Bader's charges are from VASP's smooth valence density, in basins that critic2 found, and in tests lay up to 0.23 e from those of our DFT code (about 6% of Si's, and 10% of H's). ", "in_order": [{"state": "the surface before the step", "is": "a minimum", "lengths_Å": {"N143–H147": 1.01}, "stiff_vibrations_per_cm": [1524, 1529, 3501, 3502, 3601, 3602], "bonded_neighbours_Å": {"N134": "H140 1.01, H137 1.01, Si86 1.73", "N143": "H149 1.01, H147 1.01, Si89 1.73", "H147": "N143 1.01"}, "bader_charges_e": {"N134": -1.65, "N143": -1.66, "H147": 0.42}, "gap_eV": {"r²SCAN+rVV10": 3.7, "HSE06-D3(BJ)": 4.14}, "band_edges_from_the_vacuum_eV": {"r²SCAN+rVV10": {"highest_filled": -4.24, "lowest_empty": -0.54}, "HSE06-D3(BJ)": {"highest_filled": -4.87, "lowest_empty": -0.73}}, "dipole_e_Å": 0.75}, {"state": "the arriving gas", "is": "a molecule of InC₆H₁₈N₃", "lengths_Å": {"In160–N171": 2.04}, "bonded_neighbours_Å": {"In160": "N162 2.04, N171 2.04, N180 2.04", "N171": "C170 1.45, C172 1.45, In160 2.04"}, "bader_charges_e": {"In160": 1.5, "N171": -1.25}, "homo_lumo_gap_eV": {"r²SCAN+rVV10": 2.91, "HSE06-D3(BJ)": 3.77}}, {"state": "the path's start", "is": "a minimum", "energy_eV": -1.47, "lengths_Å": {"H147–N171": 2.55, "In160–N143": 2.28, "N143–H147": 1.02, "In160–N134": 4.19, "In160–N171": 2.13}, "bonded_neighbours_Å": {"N134": "H140 1.01, H137 1.03, Si86 1.70", "N143": "H147 1.02, H149 1.02, Si89 1.78, In160 2.28", "H147": "N143 1.02", "In160": "N180 2.08, N162 2.09, N171 2.13, N143 2.28", "N171": "C172 1.45, C170 1.46, In160 2.13"}, "bader_charges_e": {"N134": -1.73, "N143": -1.63, "H147": 0.45, "In160": 1.61, "N171": -1.21, "sum over the atoms from the gas": -0.11}, "gap_eV": {"r²SCAN+rVV10": 3.33, "HSE06-D3(BJ)": 3.92}, "dipole_e_Å": 0.24}, {"state": "the saddle", "is": "a saddle", "energy_eV": -0.97, "lengths_Å": {"H147–N171": 1.35, "In160–N143": 2.23, "N143–H147": 1.29, "In160–N134": 3.86, "In160–N171": 2.23}, "angles_deg": {"N143–H147–N171": 144, "In160–N171–H147": 72, "H147–N143–In160": 73, "N171–In160–N143": 69}, "imaginary_wavenumber_per_cm": 1257, "bonded_neighbours_Å": {"N134": "H140 1.01, H137 1.02, Si86 1.71", "N143": "H149 1.02, H147 1.29, Si89 1.74, In160 2.23", "H147": "N143 1.29, N171 1.35, In160 2.22", "In160": "N162 2.07, N180 2.08, N143 2.23, N171 2.23, H147 2.22", "N171": "H147 1.35, C172 1.45, C170 1.46, In160 2.23"}, "bader_charges_e": {"N134": -1.73, "N143": -1.71, "H147": 0.48, "In160": 1.61, "N171": -1.23}, "gap_eV": {"r²SCAN+rVV10": 3.52, "HSE06-D3(BJ)": 4.12}, "dipole_e_Å": 0.56}, {"state": "the path's end", "is": "a minimum", "energy_eV": -1.8, "lengths_Å": {"H147–N171": 1.02, "In160–N143": 2.07, "N143–H147": 2.92, "In160–N134": 3.95, "In160–N171": 2.35}, "bonded_neighbours_Å": {"N134": "H140 1.01, H137 1.02, Si86 1.72", "N143": "H149 1.02, Si89 1.70, In160 2.07", "H147": "N171 1.02", "In160": "N143 2.07, N162 2.08, N180 2.10, N171 2.35", "N171": "H147 1.02, C172 1.47, C170 1.47, In160 2.35"}, "bader_charges_e": {"N134": -1.7, "N143": -1.77, "H147": 0.47, "In160": 1.64, "N171": -1.2}, "gap_eV": {"r²SCAN+rVV10": 3.23, "HSE06-D3(BJ)": 3.77}, "dipole_e_Å": 0.54}, {"state": "the surface after the step", "is": "a minimum", "lengths_Å": {"In160–N143": 2.1, "In160–N134": 3.83}, "stiff_vibrations_per_cm": [1558, 3168, 3571, 3574], "bonded_neighbours_Å": {"N134": "H140 1.01, H137 1.03, Si86 1.71", "N143": "H149 1.01, Si89 1.70, In160 2.10", "In160": "N162 2.09, N180 2.10, N143 2.10, N152 2.38"}, "bader_charges_e": {"N134": -1.75, "N143": -1.77, "In160": 1.64}, "gap_eV": {"r²SCAN+rVV10": 3.3, "HSE06-D3(BJ)": 3.87}, "band_edges_from_the_vacuum_eV": {"r²SCAN+rVV10": {"highest_filled": -4.25, "lowest_empty": -0.95}, "HSE06-D3(BJ)": {"highest_filled": -4.89, "lowest_empty": -1.02}}, "dipole_e_Å": 0.4, "other_bonds_since_the_reactants": "N152–In160 formed"}, {"state": "the leaving gas", "is": "a molecule of C₂H₇N", "lengths_Å": {"H147–N171": 1.01}, "bonded_neighbours_Å": {"H147": "N171 1.01", "N171": "H147 1.01, C170 1.45, C172 1.45"}, "bader_charges_e": {"H147": 0.4, "N171": -1.14}, "homo_lumo_gap_eV": {"r²SCAN+rVV10": 5.13, "HSE06-D3(BJ)": 5.61}}]}, "structures": {"about": "Positions in Å of the reacting groups and the atoms that hold them, with the vacuum along +z. The slab is periodic in its plane, so two bonded atoms may be printed a cell apart. The minima and saddles are r²SCAN+rVV10's.", "the path's start": "Si86 1.53 9.79 13.03; Si89 3.87 11.60 12.98; N134 2.13 8.99 14.41; H137 2.29 9.57 15.25; H140 1.83 8.05 14.61; N143 4.45 12.44 14.44; H147 4.13 13.41 14.40; H149 5.47 12.50 14.37; In160 3.80 12.14 16.61; C161 6.70 12.99 17.18; N162 5.71 11.97 17.44; C163 5.82 11.51 18.81; H164 6.63 13.86 17.87; H165 7.72 12.59 17.29; H166 6.61 13.38 16.16; H167 5.06 10.75 19.03; H168 5.72 12.31 19.56; H169 6.81 11.04 18.99; C170 3.90 15.07 16.80; N171 2.89 14.06 16.52; C172 1.73 14.31 17.37; H173 3.50 16.08 16.63; H174 4.28 15.05 17.84; H175 4.76 14.96 16.13; H176 1.30 15.31 17.15; H177 1.95 14.30 18.45; H178 0.94 13.57 17.19; C179 1.38 10.41 17.48; N180 2.71 10.39 16.91; C181 3.45 9.22 17.37; H182 1.37 10.43 18.58; H183 0.81 11.28 17.13; H184 0.81 9.51 17.17; H185 3.49 9.14 18.47; H186 2.98 8.30 17.00; H187 4.48 9.24 17.00", "the saddle": "Si86 1.54 9.80 13.02; Si89 3.89 11.60 13.03; N134 2.10 8.98 14.42; H137 2.07 9.55 15.28; H140 1.80 8.03 14.58; N143 4.44 12.36 14.51; H147 3.98 13.32 15.22; H149 5.43 12.56 14.39; In160 4.06 11.54 16.55; C161 7.07 11.29 16.93; N162 5.80 10.74 17.32; C163 5.83 10.22 18.67; H164 7.43 12.10 17.59; H165 7.86 10.51 16.93; H166 7.02 11.68 15.91; H167 4.86 9.83 18.96; H168 6.13 10.98 19.42; H169 6.56 9.40 18.75; C170 4.98 14.47 16.93; N171 3.78 13.75 16.49; C172 2.57 14.41 16.96; H173 4.95 15.51 16.59; H174 5.09 14.46 18.02; H175 5.87 14.00 16.50; H176 2.63 15.49 16.77; H177 2.41 14.27 18.04; H178 1.70 14.02 16.43; C179 1.21 11.03 17.65; N180 2.38 10.43 17.05; C181 2.59 9.09 17.57; H182 1.24 11.06 18.75; H183 1.08 12.06 17.31; H184 0.30 10.47 17.38; H185 2.68 9.06 18.67; H186 1.74 8.43 17.30; H187 3.50 8.65 17.14", "the path's end": "Si86 1.54 9.80 13.02; Si89 3.90 11.62 13.04; N134 2.08 9.01 14.45; H137 1.96 9.60 15.28; H140 1.78 8.06 14.60; N143 4.34 12.50 14.44; H147 2.82 14.68 15.64; H149 5.33 12.74 14.44; In160 3.60 12.13 16.33; C161 6.55 12.16 17.26; N162 5.19 11.93 17.66; C163 5.03 11.97 19.08; H164 6.95 13.15 17.56; H165 7.24 11.41 17.70; H166 6.66 12.08 16.17; H167 3.98 11.83 19.36; H168 5.36 12.93 19.54; H169 5.61 11.17 19.59; C170 4.36 15.08 16.88; N171 3.08 14.41 16.59; C172 2.02 14.86 17.50; H173 4.25 16.17 16.84; H174 4.72 14.78 17.86; H175 5.10 14.78 16.13; H176 1.98 15.95 17.55; H177 2.22 14.47 18.51; H178 1.06 14.48 17.15; C179 0.90 11.43 17.67; N180 2.04 10.88 16.96; C181 2.52 9.69 17.65; H182 1.13 11.70 18.72; H183 0.52 12.33 17.17; H184 0.08 10.70 17.71; H185 2.81 9.88 18.70; H186 1.74 8.92 17.67; H187 3.39 9.27 17.14"}, "run_times": ["search for the step's paths with the learned potential PET-MAD and D3(BJ) (187 atoms): 10,249 s on 16 vCPUs (AMD EPYC).", "first guesses at the step's saddles with the learned potential PET-MAD and D3(BJ) (187 atoms): 661 s on 16 vCPUs (AMD EPYC).", "searches for saddles and their ends with a learned potential, and not DFT, 3 runs (187 atoms): 25 to 275 s each on one shared H100.", "relaxations with a learned potential, and not DFT, 2 runs (177 to 187 atoms): 59 to 72 s each on one shared H100.", "checks of the proposed structures with the learned potential PET-MAD and D3(BJ), 2 runs (187 atoms): 101 to 507 s each on 8 vCPUs (AMD EPYC, Intel Xeon).", "search for the lowest product with the learned potential PET-MAD and D3(BJ) (187 atoms): 1,093 s on 16 vCPUs (AMD EPYC).", "single points of a molecule or a capped cluster in HSE06-D3(BJ), ωB97M-V, r²SCAN+rVV10, in a triple-zeta basis, in PySCF, 3 runs (10 to 28 atoms): 28 to 286 s each on 8 vCPUs (AMD EPYC, Intel Xeon).", "single points of a molecule or a capped cluster in HSE06-D3(BJ), ωB97M-V, r²SCAN+rVV10, in a triple-zeta basis, in PySCF, 4 runs (37 to 47 atoms): 572 to 1,034 s each on 16 vCPUs (Intel Xeon)."]}